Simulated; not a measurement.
{"pair": "Ca–Bi", "atomic_numbers": [20, 83], "series": ["Short-range repulsion between Ca and another atom", "Short-range repulsion between Bi and another atom"], "about": "The energy of two neutral atoms as they're pushed together, over that of the separate atoms in the same method. It sets how an ion scatters and slows in plasma etching, sputtering and implantation. Each value is that of the lowest electronic state found with the nuclei at rest. A real collision can be too fast to stay in that state, and can eject electrons, and in a solid the neighbours change the last few eV.", "method": "All-electron calculations in PySCF, spin-unrestricted, with scalar relativity (spin-free X2C), Gaussian nuclei, density fitting and no spin–orbit coupling. The basis is Dyall's uncontracted all-electron triple-zeta one, to which we added even-tempered diffuse functions, and d and f functions in its gaps. It has no counterpoise correction. Of the functionals, r²SCAN is the main one, and only ωB97M-V has a term for dispersion.", "search": "At each distance r²SCAN searched the spins and the numbers of filled σ, π, δ and φ orbitals, in the like double-zeta basis, with real orbitals and the symmetry C2v. It moved one electron at a time, tried the neighbouring distances' configurations and orbitals, and tried opposite spins on the two atoms. The other methods ranked up to twelve of its configurations within 2 eV of its lowest, in that basis. Its own lowest few and each of theirs were then run in the triple-zeta basis, where each method gives its lowest. They all start from r²SCAN's orbitals, so they can miss a state that it puts higher or lacks, as where Hartree–Fock would part the two spins further, or slide into another of the same symmetry. No solution's stability was tested, so one may be a saddle point, and too high. For each free atom, up to eight within 2 eV were run in every method. A d-block atom was also run from every high-spin filling of its s and d orbitals, and of their hybrids. Under about 100 eV, Hartree–Fock then made a like search of its own for the pair, and gives the lower of its two results. MP2 and CCSD(T) weren't run on that search's states.", "correlated_methods": "CCSD(T) is unrestricted MP2 in the triple-zeta basis, plus the difference between CCSD(T) and MP2 in the double-zeta one, without its highest empty orbitals. For the pair it's the lowest over the configurations that are lowest in r²SCAN, ωB97M-V or MP2. A run with an amplitude over 0.6 has broken down, and isn't counted, for the pair or for an atom. CCSD(T) also needs the same Hartree–Fock determinant in both bases. So under 100 eV it isn't given where a jump in the difference between their MP2 correlation energies suggests otherwise, as at about 0.2% of points. MP2 and CCSD(T) correlate the outer 31 of the 103 electrons, and are given only at distances where a gap still lies between those and the rest. In MP2 tests of four heavy pairs that freeze shallow shells, that raised the repulsion by up to 4% at 20 to 110 eV, and by up to 16% at a few eV.", "formulas": "ZBL, Kr–C and Molière aren't calculations of this pair. They're the general screened Coulomb formulas that simulators of sputtering and implantation use, with the last two on Firsov's screening length, as in SDTrimSP's manual (Mutzke et al., report IPP 2019-02).", "numerical_checks": "A sample of 89 pairs was searched again, about twice as widely. Atoms with open d shells are the hardest to search, and there is one such atom in 39 of those pairs, and two in 14. Of the sample's 1845 distances, the second search was over 0.05 eV lower at 5 (at worst by 0.08 eV, for Mg–La at 2.2 Å, or 4% of its energy of 2.11 eV), and the first at 4 (at worst by 0.12 eV, for Br–Zr at 2 Å, or 7.1% of its energy of -1.67 eV). At 24 test geometries of 12 pairs, a much finer grid, exact integrals on the same density, and dropping fewer nearly dependent functions each moved r²SCAN's repulsion by at most 0.004 eV, and at most 0.7%.", "lab_check": "This sort of pair hasn't been checked against measurements, which we have only for pairs of noble gases. Pairs of noble gases missed our check against 26 curves of 14 pairs, which were fitted to the scattering of fast beams between 1954 and 1974, and mostly come from one review (Leonas, Sov. Phys. Usp. 15, 266 (1973)). At the middles of those curves, from 0.4 to 78 eV, r²SCAN's closest approach is off by a mean 5.4% (the mark was 5%, the signed mean is +3.7% and the worst 13%), CCSD(T)'s by 5.4% and the ZBL formula's by 9.7%. In its changes between pairs, of a mean 0.61 Å, r²SCAN is off by 21% (the mark was a third), with the right sign in 219 of the 222 over 0.1 Å.", "doubts": ["All the methods lack spin–orbit coupling, which is strong in Bi. In rough tests of six pairs with W, Pt, Pb or Bi (smeared r²SCAN without spin, in the double-zeta basis), it raised the repulsion by 8 to 48% at 2 to 5 eV, and moved it by up to 5% near 35 eV, and by at most 0.6% over 200 eV. So the last few eV are probably too low, and the free atom's spin needn't be the real one's.", "Some of these results are doubtful; see the notes after them."], "free_atoms_in_r²SCAN": {"Ca": {"spin": 0, "highest_filled_level_eV": -3.83}, "Bi": {"spin": 3, "highest_filled_level_eV": -5.56}}, "energies_eV": [{"distance_Å": 0.3, "r²SCAN": 9457.5, "LDA": 9434.9, "PBE0": 9452.9, "ωB97M-V": 9458.1, "Hartree–Fock": 9473.6, "ZBL": 10069.1, "Kr–C": 9252.5, "Molière": 9894.7}, {"distance_Å": 0.35, "r²SCAN": 6368.3, "LDA": 6348.6, "PBE0": 6364.6, "ωB97M-V": 6369.1, "Hartree–Fock": 6383.6, "ZBL": 6739.9, "Kr–C": 6161.6, "Molière": 6901.9}, {"distance_Å": 0.4, "r²SCAN": 4396.4, "LDA": 4380.5, "PBE0": 4393.8, "ωB97M-V": 4397.4, "Hartree–Fock": 4409.3, "MP2": 4399.9, "CCSD(T)": 4401.7, "ZBL": 4669.8, "Kr–C": 4238.3, "Molière": 4962.8}, {"distance_Å": 0.45, "r²SCAN": 3122.1, "LDA": 3108.7, "PBE0": 3120.1, "ωB97M-V": 3123.3, "Hartree–Fock": 3132.9, "MP2": 3125.1, "CCSD(T)": 3126.5, "ZBL": 3325.9, "Kr–C": 2992.6, "Molière": 3646.3}, {"distance_Å": 0.5, "r²SCAN": 2285.5, "LDA": 2273.7, "PBE0": 2284.1, "ωB97M-V": 2287.0, "Hartree–Fock": 2296.3, "MP2": 2288.8, "CCSD(T)": 2290.1, "ZBL": 2422.5, "Kr–C": 2159.4, "Molière": 2721.9}, {"distance_Å": 0.6, "r²SCAN": 1302.5, "LDA": 1292.4, "PBE0": 1301.4, "ωB97M-V": 1303.8, "Hartree–Fock": 1313.1, "MP2": 1305.6, "CCSD(T)": 1306.9, "ZBL": 1354.3, "Kr–C": 1184.2, "Molière": 1568.4}, {"distance_Å": 0.7, "r²SCAN": 767.6, "LDA": 760.1, "PBE0": 766.9, "ωB97M-V": 769.0, "Hartree–Fock": 776.2, "MP2": 770.4, "CCSD(T)": 771.3, "ZBL": 797.9, "Kr–C": 684.8, "Molière": 932.3}, {"distance_Å": 0.8, "r²SCAN": 472.5, "LDA": 466.6, "PBE0": 471.9, "ωB97M-V": 473.6, "Hartree–Fock": 479.5, "MP2": 474.4, "CCSD(T)": 475.2, "ZBL": 488.8, "Kr–C": 411.6, "Molière": 566.3}, {"distance_Å": 0.9, "r²SCAN": 304.5, "LDA": 299.7, "PBE0": 304.2, "ωB97M-V": 305.6, "Hartree–Fock": 311.3, "MP2": 306.1, "CCSD(T)": 307.0, "ZBL": 308.8, "Kr–C": 254.5, "Molière": 349.6}, {"distance_Å": 1.0, "r²SCAN": 202.8, "LDA": 198.8, "PBE0": 202.7, "ωB97M-V": 203.9, "Hartree–Fock": 209.3, "MP2": 204.1, "CCSD(T)": 205.0, "ZBL": 200.1, "Kr–C": 160.7, "Molière": 218.5}, {"distance_Å": 1.1, "r²SCAN": 138.2, "LDA": 134.7, "PBE0": 138.2, "ωB97M-V": 139.2, "Hartree–Fock": 144.4, "MP2": 139.4, "CCSD(T)": 140.3, "ZBL": 132.6, "Kr–C": 103.1, "Molière": 137.9}, {"distance_Å": 1.2, "r²SCAN": 95.31, "LDA": 92.3, "PBE0": 95.39, "ωB97M-V": 96.26, "Hartree–Fock": 101.2, "MP2": 96.49, "CCSD(T)": 97.31, "ZBL": 89.55, "Kr–C": 66.92, "Molière": 87.82}, {"distance_Å": 1.3, "r²SCAN": 66.13, "LDA": 63.51, "PBE0": 66.29, "ωB97M-V": 67.02, "Hartree–Fock": 71.55, "MP2": 67.14, "CCSD(T)": 67.96, "ZBL": 61.58, "Kr–C": 43.86, "Molière": 56.3}, {"distance_Å": 1.4, "r²SCAN": 45.64, "LDA": 43.15, "PBE0": 45.78, "ωB97M-V": 46.4, "Hartree–Fock": 50.37, "MP2": 46.41, "CCSD(T)": 47.11, "ZBL": 43.05, "Kr–C": 28.97, "Molière": 36.31}, {"distance_Å": 1.5, "r²SCAN": 31.39, "LDA": 29.22, "PBE0": 31.58, "ωB97M-V": 32.1, "Hartree–Fock": 35.7, "MP2": 32.16, "CCSD(T)": 32.75, "ZBL": 30.54, "Kr–C": 19.25, "Molière": 23.54}, {"distance_Å": 1.6, "r²SCAN": 21.61, "LDA": 19.7, "PBE0": 21.83, "ωB97M-V": 22.28, "Hartree–Fock": 25.54, "MP2": 22.38, "CCSD(T)": 22.88, "ZBL": 21.97, "Kr–C": 12.86, "Molière": 15.33}, {"distance_Å": 1.8, "r²SCAN": 10.11, "LDA": 8.621, "PBE0": 10.38, "ωB97M-V": 10.77, "Hartree–Fock": 13.51, "MP2": 10.93, "CCSD(T)": 11.3, "ZBL": 11.77, "Kr–C": 5.807, "Molière": 6.571}, {"distance_Å": 2.0, "r²SCAN": 4.33, "LDA": 3.146, "PBE0": 4.636, "ωB97M-V": 4.986, "Hartree–Fock": 7.473, "MP2": 5.229, "CCSD(T)": 5.529, "ZBL": 6.562, "Kr–C": 2.658, "Molière": 2.853}, {"distance_Å": 2.2, "r²SCAN": 1.457, "LDA": 0.494, "PBE0": 1.77, "ωB97M-V": 2.07, "Hartree–Fock": 4.073, "MP2": 2.365, "CCSD(T)": 2.573, "ZBL": 3.772, "Kr–C": 1.229, "Molière": 1.251}, {"distance_Å": 2.4, "r²SCAN": -0.029, "LDA": -0.879, "PBE0": 0.194, "ωB97M-V": 0.486, "Hartree–Fock": 1.941, "MP2": 1.004, "CCSD(T)": 0.906, "ZBL": 2.219, "Kr–C": 0.573, "Molière": 0.553}, {"distance_Å": 2.6, "r²SCAN": -0.874, "LDA": -1.599, "PBE0": -0.646, "ωB97M-V": -0.354, "Hartree–Fock": 0.847, "MP2": 0.139, "CCSD(T)": 0.006, "ZBL": 1.329, "Kr–C": 0.269, "Molière": 0.246}], "closest_approach": {"about": "The turning point of a head-on collision with that energy in the centre-of-mass frame, by interpolating each method's energies.", "values": [{"energy_eV": 1, "distance_Å": {"r²SCAN": 2.249, "LDA": 2.15, "PBE0": 2.283, "ωB97M-V": 2.322, "Hartree–Fock": 2.562, "MP2": 2.401, "CCSD(T)": 2.387, "ZBL": 2.713, "Kr–C": 2.254, "Molière": 2.255}, "formulas'_errors_in_%_of_r²SCAN's_distance": {"ZBL": 20.6, "Kr–C": 0.2, "Molière": 0.2}, "of_the_methods_but_Hartree–Fock": {"spread_in_%_of_r²SCAN's_distance": 11.2, "against_ZBL": "all stop the atoms closer together"}}, {"energy_eV": 3, "distance_Å": {"r²SCAN": 2.076, "LDA": 2.008, "PBE0": 2.099, "ωB97M-V": 2.122, "Hartree–Fock": 2.286, "MP2": 2.141, "CCSD(T)": 2.164, "ZBL": 2.285, "Kr–C": 1.969, "Molière": 1.988}, "formulas'_errors_in_%_of_r²SCAN's_distance": {"ZBL": 10.1, "Kr–C": -5.2, "Molière": -4.3}, "of_the_methods_but_Hartree–Fock": {"spread_in_%_of_r²SCAN's_distance": 7.5, "against_ZBL": "all stop the atoms closer together"}}, {"energy_eV": 10, "distance_Å": {"r²SCAN": 1.803, "LDA": 1.766, "PBE0": 1.81, "ωB97M-V": 1.82, "Hartree–Fock": 1.901, "MP2": 1.825, "CCSD(T)": 1.835, "ZBL": 1.855, "Kr–C": 1.663, "Molière": 1.7}, "formulas'_errors_in_%_of_r²SCAN's_distance": {"ZBL": 2.9, "Kr–C": -7.8, "Molière": -5.7}, "of_the_methods_but_Hartree–Fock": {"spread_in_%_of_r²SCAN's_distance": 3.8, "against_ZBL": "all stop the atoms closer together"}}, {"energy_eV": 30, "distance_Å": {"r²SCAN": 1.512, "LDA": 1.493, "PBE0": 1.514, "ωB97M-V": 1.519, "Hartree–Fock": 1.552, "MP2": 1.519, "CCSD(T)": 1.524, "ZBL": 1.505, "Kr–C": 1.392, "Molière": 1.444}, "formulas'_errors_in_%_of_r²SCAN's_distance": {"ZBL": -0.5, "Kr–C": -8.0, "Molière": -4.5}, "of_the_methods_but_Hartree–Fock": {"spread_in_%_of_r²SCAN's_distance": 2.1, "against_ZBL": "they disagree on the sign"}}, {"energy_eV": 100, "distance_Å": {"r²SCAN": 1.187, "LDA": 1.179, "PBE0": 1.187, "ωB97M-V": 1.19, "Hartree–Fock": 1.203, "MP2": 1.19, "CCSD(T)": 1.192, "ZBL": 1.171, "Kr–C": 1.107, "Molière": 1.171}, "formulas'_errors_in_%_of_r²SCAN's_distance": {"ZBL": -1.3, "Kr–C": -6.7, "Molière": -1.3}, "of_the_methods_but_Hartree–Fock": {"spread_in_%_of_r²SCAN's_distance": 1.2, "against_ZBL": "all stop the atoms farther apart"}}, {"energy_eV": 300, "distance_Å": {"r²SCAN": 0.904, "LDA": 0.9, "PBE0": 0.903, "ωB97M-V": 0.904, "Hartree–Fock": 0.909, "MP2": 0.905, "CCSD(T)": 0.905, "ZBL": 0.907, "Kr–C": 0.865, "Molière": 0.932}, "formulas'_errors_in_%_of_r²SCAN's_distance": {"ZBL": 0.3, "Kr–C": -4.2, "Molière": 3.2}, "of_the_methods_but_Hartree–Fock": {"spread_in_%_of_r²SCAN's_distance": 0.6, "against_ZBL": "all stop the atoms closer together"}}, {"energy_eV": 1000, "distance_Å": {"r²SCAN": 0.649, "LDA": 0.647, "PBE0": 0.649, "ωB97M-V": 0.649, "Hartree–Fock": 0.651, "MP2": 0.65, "CCSD(T)": 0.65, "ZBL": 0.656, "Kr–C": 0.63, "Molière": 0.686}, "formulas'_errors_in_%_of_r²SCAN's_distance": {"ZBL": 1.1, "Kr–C": -2.9, "Molière": 5.7}, "of_the_methods_but_Hartree–Fock": {"spread_in_%_of_r²SCAN's_distance": 0.4, "against_ZBL": "all stop the atoms closer together"}}, {"energy_eV": 3000, "distance_Å": {"r²SCAN": 0.4562, "LDA": 0.4555, "PBE0": 0.4561, "ωB97M-V": 0.4562, "Hartree–Fock": 0.4567, "MP2": 0.4563, "CCSD(T)": 0.4564, "ZBL": 0.4659, "Kr–C": 0.4496, "Molière": 0.4831}, "formulas'_errors_in_%_of_r²SCAN's_distance": {"ZBL": 2.1, "Kr–C": -1.4, "Molière": 5.9}, "of_the_methods_but_Hartree–Fock": {"spread_in_%_of_r²SCAN's_distance": 0.2, "against_ZBL": "all stop the atoms closer together"}}]}, "momentum_transfer_cross_section": {"about": "The classical scattering integral of 1 − cos θ over the impact area, at that energy in the centre-of-mass frame, by our own quadrature. A calculated curve counts only where it's positive, so the pair's attraction is left out. The nuclear stopping is the energy that the moving atom loses to one at rest, integrated over the impact area, and so is that area times half its loss in a head-on collision. It's for the elements' mean masses, and leaves out electronic stopping.", "values": [{"energy_eV": 100, "area_Å²": {"r²SCAN": 5.2, "LDA": 5.12, "PBE0": 5.2, "ωB97M-V": 5.22, "MP2": 5.21, "CCSD(T)": 5.24, "ZBL": 5.01, "Kr–C": 4.43, "Molière": 4.89}, "formulas'_errors_in_%_of_r²SCAN's_area": {"ZBL": -3.7, "Kr–C": -14.8, "Molière": -6.0}, "nuclear_stopping": {"Ca on Bi": {"energy_in_the_laboratory_eV": 119, "eV_Å²": {"r²SCAN": 167.0, "ZBL": 161.0}}, "Bi on Ca": {"energy_in_the_laboratory_eV": 621, "eV_Å²": {"r²SCAN": 872.0, "ZBL": 840.0}}}}, {"energy_eV": 300, "area_Å²": {"r²SCAN": 3.12, "LDA": 3.09, "PBE0": 3.11, "ωB97M-V": 3.12, "MP2": 3.12, "CCSD(T)": 3.13, "ZBL": 3.07, "Kr–C": 2.79, "Molière": 3.19}, "formulas'_errors_in_%_of_r²SCAN's_area": {"ZBL": -1.5, "Kr–C": -10.6, "Molière": 2.4}, "nuclear_stopping": {"Ca on Bi": {"energy_in_the_laboratory_eV": 358, "eV_Å²": {"r²SCAN": 301.0, "ZBL": 296.0}}, "Bi on Ca": {"energy_in_the_laboratory_eV": 1864, "eV_Å²": {"r²SCAN": 1570.0, "ZBL": 1550.0}}}}, {"energy_eV": 1000, "area_Å²": {"r²SCAN": 1.64, "LDA": 1.63, "PBE0": 1.64, "ωB97M-V": 1.64, "MP2": 1.64, "CCSD(T)": 1.64, "ZBL": 1.67, "Kr–C": 1.53, "Molière": 1.81}, "formulas'_errors_in_%_of_r²SCAN's_area": {"ZBL": 1.8, "Kr–C": -6.4, "Molière": 10.7}, "nuclear_stopping": {"Ca on Bi": {"energy_in_the_laboratory_eV": 1192, "eV_Å²": {"r²SCAN": 527.0, "ZBL": 537.0}}, "Bi on Ca": {"energy_in_the_laboratory_eV": 6214, "eV_Å²": {"r²SCAN": 2750.0, "ZBL": 2800.0}}}}, {"energy_eV": 3000, "area_Å²": {"r²SCAN": 0.848, "LDA": 0.845, "PBE0": 0.848, "ωB97M-V": 0.849, "MP2": 0.849, "CCSD(T)": 0.85, "ZBL": 0.877, "Kr–C": 0.813, "Molière": 0.958}, "formulas'_errors_in_%_of_r²SCAN's_area": {"ZBL": 3.3, "Kr–C": -4.1, "Molière": 12.9}, "nuclear_stopping": {"Ca on Bi": {"energy_in_the_laboratory_eV": 3575, "eV_Å²": {"r²SCAN": 819.0, "ZBL": 846.0}}, "Bi on Ca": {"energy_in_the_laboratory_eV": 18643, "eV_Å²": {"r²SCAN": 4270.0, "ZBL": 4410.0}}}}]}, "electronic_states": {"about": "In r²SCAN. The screening is the energy as a share of the bare nuclei's repulsion. The spin is the excess of electrons with one spin over those with the other, or 2S. Where S² is well over S(S + 1), the determinant mixes several spin states, and its spin needn't be the true ground state's. Other methods' spins are given where their lowest configuration's differs. A dipole is positive if the second atom's end is. The next configuration's energy is over the lowest's, and is given only where one that was run lies within 1 eV. It has to differ in its numbers of σ, π, δ or φ electrons, or of doubly filled orbitals.", "values": [{"distance_Å": 0.3, "screening": 0.119, "electrons": "36 σ, 43 π, 20 δ, 4 φ", "spin": 1, "S²": 0.75, "highest_filled_level_eV": -4.06, "dipole_D": 3.24, "starts_tried": 6}, {"distance_Å": 0.35, "screening": 0.0932, "electrons": "36 σ, 43 π, 20 δ, 4 φ", "spin": 1, "S²": 0.76, "highest_filled_level_eV": -4.32, "dipole_D": 3.19, "next_configuration_eV": 0.79, "starts_tried": 8}, {"distance_Å": 0.4, "screening": 0.0736, "electrons": "36 σ, 43 π, 20 δ, 4 φ", "spin": 1, "S²": 0.76, "highest_filled_level_eV": -2.82, "dipole_D": -0.75, "spin_in_other_methods": {"Hartree–Fock": 3}, "next_configuration_eV": 0.71, "starts_tried": 14}, {"distance_Å": 0.45, "screening": 0.0588, "electrons": "36 σ, 43 π, 20 δ, 4 φ", "spin": 1, "S²": 0.76, "highest_filled_level_eV": -2.78, "dipole_D": -2.13, "spin_in_other_methods": {"Hartree–Fock": 3}, "next_configuration_eV": 0.19, "starts_tried": 17}, {"distance_Å": 0.5, "screening": 0.0478, "electrons": "36 σ, 43 π, 20 δ, 4 φ", "spin": 1, "S²": 0.76, "highest_filled_level_eV": -2.81, "dipole_D": -2.66, "spin_in_other_methods": {"Hartree–Fock": 3}, "next_configuration_eV": 0.08, "starts_tried": 18}, {"distance_Å": 0.6, "screening": 0.0327, "electrons": "38 σ, 41 π, 20 δ, 4 φ", "spin": 1, "S²": 0.77, "highest_filled_level_eV": -3.05, "dipole_D": -3.78, "spin_in_other_methods": {"Hartree–Fock": 3}, "next_configuration_eV": 0.63, "starts_tried": 18}, {"distance_Å": 0.7, "screening": 0.0225, "electrons": "38 σ, 42 π, 19 δ, 4 φ", "spin": 3, "S²": 3.77, "highest_filled_level_eV": -3.14, "dipole_D": -1.99, "starts_tried": 26}, {"distance_Å": 0.8, "screening": 0.0158, "electrons": "38 σ, 43 π, 18 δ, 4 φ", "spin": 3, "S²": 3.76, "highest_filled_level_eV": -3.34, "dipole_D": -2.08, "starts_tried": 19}, {"distance_Å": 0.9, "screening": 0.0115, "electrons": "38 σ, 43 π, 18 δ, 4 φ", "spin": 3, "S²": 3.76, "highest_filled_level_eV": -3.58, "dipole_D": -2.07, "next_configuration_eV": 0.22, "starts_tried": 18}, {"distance_Å": 1.0, "screening": 0.00849, "electrons": "38 σ, 44 π, 17 δ, 4 φ", "spin": 1, "S²": 0.75, "highest_filled_level_eV": -4.51, "dipole_D": -4.3, "next_configuration_eV": 0.75, "starts_tried": 14}, {"distance_Å": 1.1, "screening": 0.00636, "electrons": "38 σ, 44 π, 17 δ, 4 φ", "spin": 1, "S²": 0.75, "highest_filled_level_eV": -4.07, "dipole_D": -5.15, "starts_tried": 14}, {"distance_Å": 1.2, "screening": 0.00478, "electrons": "38 σ, 44 π, 17 δ, 4 φ", "spin": 1, "S²": 0.75, "highest_filled_level_eV": -3.33, "dipole_D": -5.63, "starts_tried": 15}, {"distance_Å": 1.3, "screening": 0.0036, "electrons": "38 σ, 44 π, 17 δ, 4 φ", "spin": 1, "S²": 0.75, "highest_filled_level_eV": -2.66, "dipole_D": -5.7, "next_configuration_eV": 0.27, "starts_tried": 17}, {"distance_Å": 1.4, "screening": 0.00267, "electrons": "39 σ, 44 π, 16 δ, 4 φ", "spin": 1, "S²": 0.75, "highest_filled_level_eV": -3.63, "dipole_D": -2.13, "next_configuration_eV": 0.48, "starts_tried": 15}, {"distance_Å": 1.5, "screening": 0.00197, "electrons": "39 σ, 44 π, 16 δ, 4 φ", "spin": 1, "S²": 0.75, "highest_filled_level_eV": -3.61, "dipole_D": -2.15, "starts_tried": 14}, {"distance_Å": 1.6, "screening": 0.00145, "electrons": "39 σ, 44 π, 16 δ, 4 φ", "spin": 1, "S²": 0.75, "highest_filled_level_eV": -3.61, "dipole_D": -2.02, "starts_tried": 14}, {"distance_Å": 1.8, "screening": 0.000762, "electrons": "39 σ, 44 π, 16 δ, 4 φ", "spin": 1, "S²": 0.75, "highest_filled_level_eV": -3.7, "dipole_D": -2.73, "starts_tried": 14}, {"distance_Å": 2.0, "screening": 0.000362, "electrons": "39 σ, 44 π, 16 δ, 4 φ", "spin": 1, "S²": 0.75, "highest_filled_level_eV": -3.97, "dipole_D": -5.07, "starts_tried": 14}, {"distance_Å": 2.2, "screening": 0.000134, "electrons": "39 σ, 44 π, 16 δ, 4 φ", "spin": 1, "S²": 0.76, "highest_filled_level_eV": -3.85, "dipole_D": -6.94, "next_configuration_eV": 0.36, "starts_tried": 19}, {"distance_Å": 2.4, "screening": -2.92e-06, "electrons": "40 σ, 43 π, 16 δ, 4 φ", "spin": 1, "S²": 0.87, "highest_filled_level_eV": -3.94, "dipole_D": -5.72, "next_configuration_eV": 0.19, "starts_tried": 19}, {"distance_Å": 2.6, "screening": -9.5e-05, "electrons": "40 σ, 43 π, 16 δ, 4 φ", "spin": 1, "S²": 0.9, "highest_filled_level_eV": -3.69, "dipole_D": -6.35, "next_configuration_eV": 0.61, "starts_tried": 14}]}, "convergence_with_the_basis": [{"distance_Å": 0.45, "r²SCAN_eV": {"double_zeta": 3163.5, "triple_zeta": 3122.1, "quadruple_zeta": 3118.2}, "triple_over_quadruple_in_%": 0.1}, {"distance_Å": 0.9, "r²SCAN_eV": {"double_zeta": 314.4, "triple_zeta": 304.5, "quadruple_zeta": 303.5}, "triple_over_quadruple_in_%": 0.3}, {"distance_Å": 1.5, "r²SCAN_eV": {"double_zeta": 32.19, "triple_zeta": 31.39, "quadruple_zeta": 31.24}, "triple_over_quadruple_in_%": 0.5}, {"distance_Å": 2.0, "r²SCAN_eV": {"double_zeta": 4.558, "triple_zeta": 4.33, "quadruple_zeta": 4.278}, "triple_over_quadruple_in_%": 1.2}], "against_VASP": {"about": "How close VASP's PAW files can come. These are other runs than those above: r²SCAN without spin and with Fermi smearing of 0.3 eV, for the pair and its atoms, so that both codes treat spin and occupations alike. The values are free energies. VASP had its PBE-made files, a cubic box of 11 Å and the stated cutoff. Its error is against PySCF with all electrons, and includes those of its frozen cores, its overlapping spheres, its cutoff and its box, and that of PySCF's basis. The box's reached 3.5% in tests with Cs, at 3 eV. VASP's error is given as a percentage only where the all-electron repulsion is over 3 eV. A null is a run that didn't converge or finish, as VASP's may not where its spheres overlap far.", "values": [{"distance_Å": 1.0, "all_electrons_eV": 202.0, "VASP_eV": {"Ca_pv and Bi at 400 eV": 20.45, "Ca_sv and Bi_d at 400 eV": 130.1, "Ca_sv_GW and Bi_sv_GW at 900 eV": 227.0}, "error_in_%": {"Ca_pv and Bi at 400 eV": -89.9, "Ca_sv and Bi_d at 400 eV": -35.6, "Ca_sv_GW and Bi_sv_GW at 900 eV": 12.3}}, {"distance_Å": 1.1, "all_electrons_eV": 137.5, "VASP_eV": {"Ca_pv and Bi at 400 eV": 12.93, "Ca_sv and Bi_d at 400 eV": 92.96, "Ca_sv_GW and Bi_sv_GW at 900 eV": 149.9}, "error_in_%": {"Ca_pv and Bi at 400 eV": -90.6, "Ca_sv and Bi_d at 400 eV": -32.4, "Ca_sv_GW and Bi_sv_GW at 900 eV": 9.0}}, {"distance_Å": 1.2, "all_electrons_eV": 94.57, "VASP_eV": {"Ca_pv and Bi at 400 eV": 10.45, "Ca_sv and Bi_d at 400 eV": 70.28, "Ca_sv_GW and Bi_sv_GW at 900 eV": 99.69}, "error_in_%": {"Ca_pv and Bi at 400 eV": -88.9, "Ca_sv and Bi_d at 400 eV": -25.7, "Ca_sv_GW and Bi_sv_GW at 900 eV": 5.4}}, {"distance_Å": 1.3, "all_electrons_eV": 65.17, "VASP_eV": {"Ca_pv and Bi at 400 eV": 10.25, "Ca_sv and Bi_d at 400 eV": 52.93, "Ca_sv_GW and Bi_sv_GW at 900 eV": 67.13}, "error_in_%": {"Ca_pv and Bi at 400 eV": -84.3, "Ca_sv and Bi_d at 400 eV": -18.8, "Ca_sv_GW and Bi_sv_GW at 900 eV": 3.0}}, {"distance_Å": 1.4, "all_electrons_eV": 44.75, "VASP_eV": {"Ca_pv and Bi at 400 eV": 10.58, "Ca_sv and Bi_d at 400 eV": 39.24, "Ca_sv_GW and Bi_sv_GW at 900 eV": 45.53}, "error_in_%": {"Ca_pv and Bi at 400 eV": -76.4, "Ca_sv and Bi_d at 400 eV": -12.3, "Ca_sv_GW and Bi_sv_GW at 900 eV": 1.7}}, {"distance_Å": 1.5, "all_electrons_eV": 30.6, "VASP_eV": {"Ca_pv and Bi at 400 eV": 10.56, "Ca_sv and Bi_d at 400 eV": 28.47, "Ca_sv_GW and Bi_sv_GW at 900 eV": 30.88}, "error_in_%": {"Ca_pv and Bi at 400 eV": -65.5, "Ca_sv and Bi_d at 400 eV": -7.0, "Ca_sv_GW and Bi_sv_GW at 900 eV": 0.9}}, {"distance_Å": 1.6, "all_electrons_eV": 20.83, "VASP_eV": {"Ca_pv and Bi at 400 eV": 9.914, "Ca_sv and Bi_d at 400 eV": 20.16, "Ca_sv_GW and Bi_sv_GW at 900 eV": 20.9}, "error_in_%": {"Ca_pv and Bi at 400 eV": -52.4, "Ca_sv and Bi_d at 400 eV": -3.2, "Ca_sv_GW and Bi_sv_GW at 900 eV": 0.3}}, {"distance_Å": 1.8, "all_electrons_eV": 9.311, "VASP_eV": {"Ca_pv and Bi at 400 eV": 6.993, "Ca_sv and Bi_d at 400 eV": 9.428, "Ca_sv_GW and Bi_sv_GW at 900 eV": 9.327}, "error_in_%": {"Ca_pv and Bi at 400 eV": -24.9, "Ca_sv and Bi_d at 400 eV": 1.3, "Ca_sv_GW and Bi_sv_GW at 900 eV": 0.2}}, {"distance_Å": 2.0, "all_electrons_eV": 3.518, "VASP_eV": {"Ca_pv and Bi at 400 eV": 3.384, "Ca_sv and Bi_d at 400 eV": 3.7, "Ca_sv_GW and Bi_sv_GW at 900 eV": 3.541}, "error_in_%": {"Ca_pv and Bi at 400 eV": -3.8, "Ca_sv and Bi_d at 400 eV": 5.2, "Ca_sv_GW and Bi_sv_GW at 900 eV": 0.7}}, {"distance_Å": 2.2, "all_electrons_eV": 0.492, "VASP_eV": {"Ca_pv and Bi at 400 eV": 0.7, "Ca_sv and Bi_d at 400 eV": 0.616, "Ca_sv_GW and Bi_sv_GW at 900 eV": 0.521}}]}, "notes_on_the_results": {"doubts": ["At 2.4, 2.6 Å a coupled-cluster amplitude is over 0.25, so one determinant describes the pair poorly, and MP2 and CCSD(T) are less sure there."]}, "run_times": ["a free atom's levels in PySCF, in r²SCAN and then Hartree–Fock, to choose its frozen core, 2 runs (1 atoms): 3 to 11 s each on 16 vCPUs (AMD EPYC, Intel Xeon).", "all-electron runs of a free atom in PySCF: a search of its configurations in r²SCAN, and then LDA, PBE0, ωB97M-V, Hartree–Fock, MP2 and CCSD(T), 2 runs (1 atoms): 25 to 87 s each on 16 vCPUs (AMD EPYC).", "all-electron runs of the pair at each distance in PySCF: a search of its configurations in r²SCAN, and then LDA, PBE0, ωB97M-V, Hartree–Fock, MP2 and CCSD(T) (2 atoms): 5,241 s on 32 vCPUs (AMD EPYC).", "a search of the pair's configurations, in all-electron Hartree–Fock in PySCF (2 atoms): 2,411 s on 32 vCPUs (AMD EPYC).", "all-electron r²SCAN single points without spin in PySCF, of the pair and its atoms (2 atoms): 164 s on 16 vCPUs (AMD EPYC)."]}